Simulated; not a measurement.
{"material": "amorphous Al₇₄B₁₂Ti₉Ca₅ oxide", "family": "silicate glasses and oxynitrides", "design": {"base": "Al", "second": "B", "second_percent": 12, "third": "Ca", "third_percent": 5, "fourth": "Ti", "fourth_percent": 9, "nitrogen": 0}, "nominal_atomic_percent": {"Al": 29.37, "B": 4.76, "Ca": 1.98, "O": 60.32, "Ti": 3.57}, "method": "The learned potential PET-MAD-S 1.6 cooled 6 melts of about 100 atoms (starting temperature 3200 to 3700 K) at 89 to 100 K/ps, with its pressure corrected to DFT's, to 45% of their starting temperature, and then to 300 K in a few ps. r²SCAN+rVV10 then relaxed each glass's atoms and volume at 0 K. Springs kept the hot anions from pairing. So fast a quench leaves more disorder than a real glass has, and the composition may really crystallise or unmix. VASP then calculated the cells in r²SCAN+rVV10 at one k-point, without spin. A cell counts as relaxed if no force is over 0.15 eV/Å. A learned potential proposes how the ions follow a strain or a field, and directions in which it slides are pinned. That can leave one cell's modulus a fifth too high. The moduli are Voigt's averages, an upper bound. Neighbours are counted within 1.32 times the cation's usual distance to its three nearest anions, and their means are over the cations. The mean bond length averages each kind of bond's median. The formation energy is from the elements' crystals and molecules, whose runs had their own cutoff and k-meshes, with no correction. The electrons' responses are plain r²SCAN's. The spectrum is of independent electrons on a finer mesh, with the empty bands raised by HSE06's shift. Tauc's line is fitted where α is 30,000 to 200,000 per cm, and no gap is given where it ends well below the cells' lowest transitions. The index is at 633 nm, from ε∞ in a finite field, with that spectrum's dispersion.", "check_against_measurements": {"summary": "Against measurements on dense films and bulk glasses of oxides and oxynitrides, this method's mean error, and its root-mean-square error in a change, were: density 1% low and 5% (45 cases); Young's modulus 18% low and 21% (29 cases); index 1% high and 3% (34 cases); dielectric constant κ 3% low and 37% (76 cases); Tauc gap 13% low and 23% (31 cases, and 1 with no value). Over amorphous materials of all sorts, they were 1% high and 2% for 50 bond lengths, and 1% high and 13% for 53 coordination numbers. No formation energy or thermal conductivity was compared.", "properties": {"density": {"bar": "met", "least_change_taken_as_resolved": "12%"}, "Young's modulus": {"bar": "missed, with an error in a change of 21% (23% among films), against a bar of 11% and 64% for predicting no change", "least_change_taken_as_resolved": "26%"}, "refractive index": {"bar": "missed, with an error in a change of 4.1% among films, against a bar of 3.5% and 19% for predicting no change", "least_change_taken_as_resolved": "7%"}, "dielectric constant κ": {"bar": "missed, with an error in a change of 37% (45% among films), against a bar of 15% and 90% for predicting no change", "least_change_taken_as_resolved": "45%"}, "Tauc gap": {"bar": "missed, with an error in a change of 23%, against a bar of 9% and 39% for predicting no change", "least_change_taken_as_resolved": "26%"}, "mean bond length": {"bar": "missed, with an error in a change of 2.7% among films, against a bar of 2% and 22% for predicting no change", "least_change_taken_as_resolved": "4%"}, "mean coordination number": {"bar": "missed, with an error in a change of 13% (15% among films), against a bar of 10% and 69% for predicting no change", "least_change_taken_as_resolved": "17%"}}}, "density_g_per_cm3": {"mean": 3.075, "standard_error": 0.021, "cells": 6}, "youngs_modulus_gpa": {"mean": 125.983, "standard_error": 4.052, "cells": 6}, "refractive_index": {"mean": 1.721, "standard_error": 0.009, "cells": 4}, "static_dielectric_constant": {"mean": 9.04, "standard_error": 0.545, "cells": 4}, "tauc_gap_ev": {"mean": 4.269, "standard_error": 0.184, "cells": 4}, "mean_coordination": {"mean": 4.561, "standard_error": 0.034, "cells": 6}, "mean_bond_length_angstrom": {"mean": 1.829, "standard_error": 0.006, "cells": 6}, "formation_energy_ev_per_atom": {"mean": -3.146, "standard_error": 0.004, "cells": 6}, "reuss_lower_bound_on_youngs_modulus_gpa": 111.984, "neighbours": {"Al": {"O": {"number": 4.589, "median_distance_angstrom": 1.809}}, "B": {"O": {"number": 3.103, "median_distance_angstrom": 1.381}}, "Ca": {"O": {"number": 6.583, "median_distance_angstrom": 2.4}}, "O": {"Al": {"number": 2.231, "median_distance_angstrom": 1.809}, "B": {"number": 0.25, "median_distance_angstrom": 1.381}, "Ca": {"number": 0.219, "median_distance_angstrom": 2.4}, "Ti": {"number": 0.303, "median_distance_angstrom": 1.93}}, "Ti": {"O": {"number": 5.19, "median_distance_angstrom": 1.93}}}, "spectrum": {"note": "Near and below the gap it includes the defect states that so fast a quench leaves.", "photon_energy_ev": [3.3, 3.8, 4.3, 4.8, 5.3, 5.8, 6.3, 6.8, 7.3], "epsilon_2": [0.001, 0.002, 0.026, 0.078, 0.202, 0.494, 0.762, 0.965, 1.108]}, "notes_on_the_results": {"remarks": ["HSE06's highest filled and lowest empty levels at Γ, which may be a defect's, lie 3.18, 4.69, 4.39, 4.48 eV apart in the cells. It puts the six levels on each side of the gap 1.34 eV further apart, on average, than r²SCAN does.", "Tauc's line is fitted to the cells' mean r²SCAN spectrum of independent electrons, raised by that much, where α is 30,000 to 200,000 cm⁻¹. α first reaches 10,000 cm⁻¹ at 4.80 eV and 100,000 cm⁻¹ at 6.15 eV.", "The cells' own indices are 1.737, 1.733, 1.718, 1.696, and those cells' mean density is 3.073 g/cm³."]}, "run_times": ["melt and quench on the learned potential PET-MAD-S 1.6 (with VASP's single points, to correct its pressure), 6 runs (98 to 101 atoms): 5,661 to 6,335 s each on 4 vCPUs (AMD EPYC).", "r²SCAN+rVV10 relaxation in VASP, 6 runs (98 to 101 atoms): 235 to 628 s each on 16 vCPUs (AMD EPYC, Intel Xeon).", "r²SCAN response to a field in VASP, 4 runs (98 to 101 atoms): 708 to 2,012 s each on 16 vCPUs (AMD EPYC, Intel Xeon).", "r²SCAN+rVV10 force constants in VASP, 4 runs (98 to 101 atoms): 429 to 602 s each on 16 vCPUs (AMD EPYC, Intel Xeon).", "r²SCAN+rVV10 elastic constants in VASP, 6 runs (98 to 101 atoms): 817 to 1,537 s each on 16 vCPUs (AMD EPYC, Intel Xeon).", "HSE06 levels in VASP, 4 runs (98 to 101 atoms): 142 to 183 s each on 16 vCPUs (AMD EPYC, Intel Xeon).", "r²SCAN optical spectrum in VASP, 4 runs (98 to 101 atoms): 524 to 759 s each on 16 vCPUs (AMD EPYC, Intel Xeon)."]}